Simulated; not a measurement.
{"title": "SF₆ breaking its S–F bond, on bare Cu₂O(111)", "sort": "an etchant's dissociation", "process": "chemical etching, by neutral molecules or atoms in a vacuum, with no ions, light or solvent", "equation": "the surface + SF₆(g) → F (on 1 Cu) + F (on 3 Cu) + SF₄ (near the surface, with no covalent bond to it), with the surface's Cu77–Cu81, Cu78–Cu90 and Cu80–Cu88 formed, and Cu77–Cu84 parted", "notation": "A star marks an atom that is bound to the rest of the solid, a dot a dangling bond, and (g) one molecule or atom in the gas.", "surface": "bare Cu₂O(111).", "molecules": ["SF₆, sulfur hexafluoride"], "series": [{"series": "A molecule breaks one of its bonds on a bare surface (the surface: bare Cu₂O(111))", "what_changes": "the etchant", "here": "SF₆"}, {"series": "A molecule breaks one of its bonds on a bare surface (the etchant: SF₆)", "what_changes": "the surface and its site", "here": "bare Cu₂O(111)"}], "method": {"slab": "The slab was cut from the bulk crystal, with 4 trilayers, of which the lowest 2 are held. Its back is bare and relaxed. For this record DFT relaxed all but the 48 held atoms of the slab's 96 (Cu₆₄O₃₂), in a periodic cell of 11.96 by 11.96 Å at 120° (1.24 nm²) that is 25 Å high. The cell's sides and the held atoms' places were set beforehand, with our DFT code, another plane-wave PAW code.", "dft": "Plane-wave PAW DFT in VASP 6.6.1, with a cutoff of 500 eV, the Γ point alone, Gaussian smearing of 0.01 eV and a dipole correction. Each gas is one molecule in a box, at the same cutoff. The PAW datasets are VASP's Cu_GW, F_GW_new, O_GW_new and S_h, whose projectors are applied in real space on slabs. Structures were converged on r²SCAN+rVV10's own forces, to 0.03 eV/Å unless a doubt says otherwise, by our optimiser, in which a learned potential only chooses the next point. Each energy is then a single point from a fresh start, with its total moment held at a whole number. Where a closed shell on a slab had orbitals that polarise easily, or a narrow gap, a start with opposed moments was tried too, and a triplet if that won, if the gap was narrow or, in r²SCAN+rVV10, if one atom had filled and empty levels close together. A molecule with a small gap was tried at other total moments. Other methods began from r²SCAN+rVV10's moments, and on a slab kept an open shell's total. The lowest state is given, and that search can miss a lower one. The values in HSE06-D3(BJ), rev-vdW-DF2 and RPBE are such single points on r²SCAN+rVV10's structures, and not those methods' own minima or saddles. RPBE has no dispersion term, so can put a state that dispersion binds, as it does a large adsorbed molecule, far too high. Short launches in RPBE start each run, seed its spins, and print the charges of r²SCAN+rVV10's orbitals, which they then hold still. Their energies and forces, of which VASP can warn, aren't used. HSE06's exact exchange is on VASP's coarser grid (PRECFOCK = Fast), which by an estimate puts about 1% of such cases off by 0.02 to 0.05 eV, or over 10% of a small value.", "search": "Paths were searched with the potential PET-MAD (PET-MAD-S 1.6, learned from r²SCAN without spin), with D3(BJ) added. From 2 choices of reacting atoms it relaxed 94 poses with the bonds half made, tried to climb from 1 of them to saddles, and drove the bonds from 10 other starts, and found 5 paths, repeats included. 4 of the lowest paths were then tried in DFT. The record gives one that runs downhill from the gas if there is one, and otherwise the lowest, preferring those without side reactions. Each saddle has a negative curvature in DFT, and was followed down on both sides. A lower path, or another reaction altogether, may exist. Any barrier between the gas and the path's start wasn't searched for in DFT. Beside those counts, a second search from 20 new starts, with another learned potential, offered DFT one further path. The path that is given came from it. The lowest product was also sought by a second search, from new starts.", "zero_point_terms": "They are harmonic, from the vibrations of 15 atoms at and around the reacting bonds, with all the others held. DFT's are from central differences of 0.03 Å, which soften the turning of an X–H, so that a free H₂'s or HF's reads up to about 200i cm⁻¹. "}, "known_errors": ["This sort of step hasn't been checked against measurements. Where 17 saddles from the same search were set against experiments, mostly for small molecules on silicon and metals, r²SCAN+rVV10's energy from the gas was off by 0.38 eV on average (70% of their mean size), and too low in 16. These checks, and any counts of repeated searches, are from calculations in our DFT code, another code. The quickest 26 of 28 steps that were searched afresh in both codes had the same sort of outcome, though in one a search found only a part of the path. Their r²SCAN+rVV10 barriers and other energies differed by a mean 0.018 eV (under 2%), and by at most 0.05 eV but for two reaction energies (0.13 and 0.28 eV), whose searches probably found different products. The other 2 weren't compared.", "In a random 44 steps with a whole barrier, a harder search from another seed moved that by a mean 0.04 eV (3%), and lowered no highest saddle by over 0.05 eV, but in two it found only a barrier 0.3 or 0.5 eV (5 or 48%) higher. Of eight with a partial or stray path, it lowered one by 1.05 eV (75% of those barriers' mean). Of 11 with no barrier, it gave a saddle in one. ", "Energies are electronic ones, extrapolated to no smearing, with no zero-point, thermal or entropy terms and no spin–orbit coupling. They hold for this slab and coverage, and the slab's size wasn't varied for this case.", "The usual search tries only some starts, at nearby pairs of sites, so for a dissociation it can miss a much easier route, such as an attack from another side or by a farther atom."], "doubts": ["Some of these results are doubtful; see the notes after them."], "reacting_bonds": {"mechanism_searched": "One S–F bond parts. The halves were drawn towards open atoms of the surface, but are free to end anywhere, or to part further.", "site_and_mechanism": "with F drawn to Cu and S to O", "bonds_to_break": ["F98–S97"], "pairs_that_the_search_drew_together": ["Cu77–F98", "O96–S97"]}, "outcome": "One saddle was found on the path. The product's fragments have taken electrons from the slab's valence band, which all but closes its gap. Semilocal DFT tends to spread such holes out, and so probably puts this product too low. ", "values": [{"quantity": "barrier", "definition": "The energy of the saddle less that of the adsorbed complex. The path itself starts 0.06 eV above the latter, and no barrier between those two was calculated.", "eV": {"r²SCAN+rVV10": 0.25, "HSE06-D3(BJ)": 0.99, "rev-vdW-DF2": -0.02, "RPBE": 0.03}, "agreement": "The slab's 3 methods with dispersion lie on both sides of zero, and span 1.01 eV, or 404% of r²SCAN+rVV10's value.", "zero_point_term_to_add_eV": {"r²SCAN+rVV10": -0.12}}, {"quantity": "saddle's energy from the gas", "definition": "The energy of the saddle less that of the reactants apart. It's negative where the saddle lies below the gas's level.", "eV": {"r²SCAN+rVV10": -0.12, "HSE06-D3(BJ)": 0.66, "rev-vdW-DF2": -0.24, "RPBE": 0.33}, "agreement": "The slab's 3 methods with dispersion disagree on the sign, and span 0.90 eV, or 750% of r²SCAN+rVV10's value. RPBE, without dispersion, has the opposite sign to r²SCAN+rVV10.", "zero_point_term_to_add_eV": {"r²SCAN+rVV10": -0.12}}, {"quantity": "reverse barrier", "definition": "The energy of the saddle less that of the path's end.", "eV": {"r²SCAN+rVV10": 1.63, "HSE06-D3(BJ)": 1.22, "rev-vdW-DF2": 1.38, "RPBE": 1.24}, "agreement": "The slab's 3 methods with dispersion span 0.41 eV, or 25% of r²SCAN+rVV10's value.", "zero_point_term_to_add_eV": {"r²SCAN+rVV10": 0.03}}, {"quantity": "largest rise", "definition": "Each method's own largest rise from one state to a later one, between the reactants and the products, among the states that it calculated. In r²SCAN+rVV10 it's from the adsorbed complex to the saddle.", "eV": {"r²SCAN+rVV10": 0.25, "HSE06-D3(BJ)": 0.99, "rev-vdW-DF2": 0.0, "RPBE": 0.33}, "agreement": "The slab's 3 methods with dispersion span 0.99 eV, or 396% of r²SCAN+rVV10's value.", "zero_point_term_to_add_eV": {"r²SCAN+rVV10": -0.12}}, {"quantity": "adsorption energy", "definition": "The energy of the adsorbed complex less that of the reactants apart. It's negative where the gas binds, before it reacts. Only places near the reacting sites were searched.", "eV": {"r²SCAN+rVV10": -0.37, "HSE06-D3(BJ)": -0.33, "rev-vdW-DF2": -0.22, "RPBE": 0.3}, "agreement": "The slab's 3 methods with dispersion agree on the sign, and span 0.15 eV, or 41% of r²SCAN+rVV10's value. RPBE, without dispersion, has the opposite sign to r²SCAN+rVV10.", "zero_point_term_to_add_eV": {"r²SCAN+rVV10": 0.01}}, {"quantity": "reaction energy", "definition": "The energy of the path's end less that of the reactants apart. It's negative where the step releases energy. The product is the minimum in which this path ends, and may not be the lowest.", "eV": {"r²SCAN+rVV10": -1.75, "HSE06-D3(BJ)": -0.55, "rev-vdW-DF2": -1.62, "RPBE": -0.91}, "agreement": "The slab's 3 methods with dispersion agree on the sign, and span 1.20 eV, or 69% of r²SCAN+rVV10's value. RPBE, without dispersion, has the same sign as r²SCAN+rVV10.", "zero_point_term_to_add_eV": {"r²SCAN+rVV10": -0.14}}], "notes": ["HSE06-D3(BJ)'s values, and any that build on them, are less sure for the saddle and the path's end, where r²SCAN+rVV10's gap is under 0.3 eV, since exact exchange on so few k-points can open a false gap."], "states": {"about": "All of these are r²SCAN+rVV10's, unless a key names another method. An atom's number is its place in the cell, and a bonded neighbour is any atom within about 1.3 times the sum of the covalent radii, which at a saddle can be a mere contact. Energies count from the surface before the step, with any arriving gas far away. An imaginary wavenumber is from DFT's curvature along a direction that the optimiser's model gave, so its size is roughly a lower limit. An atom's moment is that within its Voronoi cell. A slab's gap and edges are those of the whole thin slab at its k-points, surface states and underside included, so they aren't the material's own. Where a molecule has no bound empty level, its LUMO is a state of its box. The dipole is the whole cell's, and is positive where its positive end is on top. Bader's charges are from VASP's smooth valence density, in basins that critic2 found, and in tests lay up to 0.23 e from those of our DFT code (about 6% of Si's, and 10% of H's). ", "in_order": [{"state": "the surface before the step", "is": "a minimum", "bonded_neighbours_Å": {"Cu77": "O69 1.91, Cu86 2.38, Cu58 2.46, Cu84 2.51, Cu89 2.66, Cu64 2.76", "O96": "Cu88 1.80, Cu84 1.80, Cu91 1.80"}, "bader_charges_e": {"Cu77": 0.31, "O96": -1.04}, "gap_eV": {"r²SCAN+rVV10": 0.88, "HSE06-D3(BJ)": 2.05}, "band_edges_from_the_vacuum_eV": {"r²SCAN+rVV10": {"highest_filled": -5.2, "lowest_empty": -4.31}, "HSE06-D3(BJ)": {"highest_filled": -5.84, "lowest_empty": -3.79}}, "dipole_e_Å": 0.02}, {"state": "the arriving gas", "is": "a molecule of SF₆", "lengths_Å": {"F98–S97": 1.57}, "bonded_neighbours_Å": {"S97": "F100 1.57, F101 1.57, F102 1.57, F103 1.57, F99 1.57, F98 1.57", "F98": "S97 1.57"}, "bader_charges_e": {"S97": 3.95, "F98": -0.66}, "homo_lumo_gap_eV": {"r²SCAN+rVV10": 8.13, "HSE06-D3(BJ)": 9.95}}, {"state": "the adsorbed complex", "is": "a minimum off the path, the lowest that was found with the gas whole, which may lie at another site", "energy_eV": -0.37, "lengths_Å": {"F98–S97": 1.59, "F98–Cu77": 2.81, "F98–Cu85": 3.03}, "bonded_neighbours_Å": {"Cu77": "O69 1.91, Cu86 2.37, Cu58 2.44, Cu84 2.51, Cu89 2.68, Cu64 2.72, Cu56 2.78", "Cu85": "O93 1.81, O75 1.85, Cu78 2.52, Cu55 2.65", "S97": "F103 1.57, F101 1.57, F102 1.57, F100 1.58, F99 1.58, F98 1.59", "F98": "S97 1.59"}, "bader_charges_e": {"Cu77": 0.34, "Cu85": 0.61, "S97": 3.93, "F98": -0.69, "sum over the atoms from the gas": -0.06}, "gap_eV": {"r²SCAN+rVV10": 0.88, "HSE06-D3(BJ)": 2.05}, "dipole_e_Å": 0.15}, {"state": "the path's start", "is": "a minimum", "energy_eV": -0.31, "lengths_Å": {"F98–S97": 1.6, "Cu77–F98": 2.63, "O96–S97": 4.23}, "other_bonds_since_the_reactants": "Cu77–Cu81 and Cu78–Cu90 formed, and Cu77–Cu84 and Cu78–Cu92 parted"}, {"state": "the saddle", "is": "a saddle", "energy_eV": -0.12, "lengths_Å": {"F98–S97": 1.99, "Cu77–F98": 1.85, "O96–S97": 4.21}, "bonded_neighbours_Å": {"Cu77": "F98 1.85, O69 1.86, Cu86 2.57, Cu89 2.66, Cu58 2.73, Cu81 2.74", "O96": "Cu88 1.79, Cu84 1.80, Cu91 1.81", "S97": "F103 1.56, F99 1.60, F101 1.62, F100 1.63, F102 1.70, F98 1.99", "F98": "Cu77 1.85, S97 1.99"}, "bader_charges_e": {"Cu77": 0.62, "O96": -1.02, "S97": 3.14, "F98": -0.61, "sum over the atoms from the gas": -0.6}, "moments_muB": {"cell": 0.0, "S97": 0.26}, "gap_eV": {"r²SCAN+rVV10": 0.1, "HSE06-D3(BJ)": 0.52}, "dipole_e_Å": -0.28, "other_bonds_since_the_reactants": "Cu77–Cu81, Cu78–Cu90 and Cu80–Cu88 formed, and Cu77–Cu84 and Cu78–Cu92 parted"}, {"state": "the path's end", "is": "a minimum", "energy_eV": -1.75, "lengths_Å": {"F98–S97": 2.92, "Cu77–F98": 1.84, "O96–S97": 4.01}, "bonded_neighbours_Å": {"Cu77": "F98 1.84, F102 2.01, O69 1.88, Cu89 2.55, Cu81 2.60, Cu86 2.68", "O96": "Cu88 1.78, Cu84 1.80, Cu91 1.82", "S97": "F103 1.56, F99 1.56, F101 1.66, F100 1.74", "F98": "Cu77 1.84"}, "bader_charges_e": {"Cu77": 0.88, "O96": -1.02, "S97": 2.58, "F98": -0.71, "sum over the atoms from the gas": -1.51}, "moments_muB": {"cell": 2.0, "Cu77": 0.39, "Cu91": 0.16, "Cu89": 0.15}, "gap_eV": {"r²SCAN+rVV10": 0.04, "HSE06-D3(BJ)": 0.44}, "dipole_e_Å": -0.45, "other_bonds_since_the_reactants": "Cu77–Cu81, Cu77–F102, Cu78–Cu90, Cu80–Cu88, Cu85–F102 and Cu91–F102 formed, and Cu64–Cu77, Cu77–Cu84, Cu78–Cu92 and S97–F102 parted"}]}, "structures": {"about": "Positions in Å of the reacting groups and the atoms that hold them, with the vacuum along +z. The minima and saddles are r²SCAN+rVV10's. The slab is periodic in its plane, so two bonded atoms may be printed a cell apart.", "the path's start": "Cu58 7.19 9.88 11.31; O69 5.70 10.69 12.12; Cu77 6.47 9.94 13.68; Cu81 7.31 12.45 14.02; Cu84 4.21 7.84 13.80; Cu85 4.25 12.53 13.99; Cu86 7.49 7.77 14.00; Cu88 1.22 7.34 13.90; Cu89 8.97 9.99 13.99; Cu91 2.47 9.99 13.82; O96 2.61 8.32 14.48; S97 5.05 10.16 17.41; F98 6.19 10.13 16.29; F99 6.08 9.60 18.46; F100 4.65 8.69 17.02; F101 5.46 11.63 17.78; F102 4.03 10.72 16.34; F103 3.93 10.18 18.50", "the saddle": "Cu58 7.22 9.85 11.44; O69 5.70 10.69 12.12; Cu77 6.11 10.29 13.89; Cu81 7.08 12.84 14.09; Cu84 4.12 7.75 13.85; Cu85 4.08 12.52 14.11; Cu86 7.39 8.05 13.82; Cu88 1.08 7.26 13.96; Cu89 8.77 10.44 13.82; Cu91 2.41 9.86 13.87; O96 2.51 8.18 14.53; S97 4.94 10.26 17.26; F98 6.12 9.89 15.69; F99 6.00 9.54 18.23; F100 4.20 8.84 16.98; F101 5.69 11.68 17.46; F102 3.88 11.00 16.16; F103 3.97 10.57 18.43", "the path's end": "Cu58 7.22 9.85 11.48; O69 5.68 10.63 12.16; Cu77 6.24 10.59 13.95; Cu81 7.02 13.05 14.24; Cu84 4.13 7.80 13.83; Cu85 3.95 12.66 14.16; Cu86 7.44 8.20 13.82; Cu88 1.08 7.38 13.95; Cu89 8.78 10.64 13.82; Cu91 2.41 10.01 13.92; O96 2.52 8.28 14.47; S97 5.16 9.71 17.12; F98 7.15 11.08 15.47; F99 5.81 8.95 18.33; F100 5.75 8.41 16.11; F101 4.51 10.79 18.20; F102 4.37 10.58 14.69; F103 3.78 8.98 17.09"}, "notes_on_the_results": {"doubts": ["This is the stoichiometric face, whose singly bonded Cu have sunk sideways, 1.6 Å from their sites, and move easily. A face without them may be more stable, and wasn't tried.", "By the path's start, Cu78–Cu90 formed, and Cu78–Cu92 parted too. The search didn't ask for that, and the energies include it.", "By the path's end, S97–F102 parted too. The search didn't ask for that, and the energies include it.", "A lower electronic state turned up at the path's end, and was relaxed there. The path itself was followed in a higher one.", "Another proposed path, which might be lower, came to nothing in DFT. A self-consistent calculation didn't converge.", "The total spin changes between the saddle and the path's end. The crossing between the spin states wasn't calculated, and may lie higher or slow the step.", "In the path's end the slab has no gap over its k-points, as where a carrier spreads through it, so its total moment is only the one that was imposed. ", "The single point of the saddle, whose energy is the one used, lies 0.09 eV below the run that made its structure, so the two are probably in different electronic states."]}, "run_times": ["search for the step's paths with the learned potential PET-MAD and D3(BJ) (103 atoms): 3,323 s on 16 vCPUs (AMD EPYC).", "starts for a second search with the learned potential PET-MAD and D3(BJ) (103 atoms): 244 s on 8 vCPUs (Intel Xeon).", "searches for saddles and their ends with a learned potential, and not DFT (103 atoms): 86 s on one shared H100.", "single points on a second search's paths with the learned potential PET-MAD and D3(BJ) (103 atoms): 58 s on 4 vCPUs (Intel Xeon).", "r²SCAN+rVV10 relaxation in VASP, with the learned potential PET-MAD choosing the steps, 9 runs (96 to 103 atoms): 1,013 to 4,418 s each on 32 vCPUs (AMD EPYC, Intel Xeon).", "r²SCAN+rVV10 single point in VASP, after a rough start in RPBE, 12 runs (96 to 103 atoms): 1,609 to 5,161 s each on 32 vCPUs (AMD EPYC, Intel Xeon).", "r²SCAN+rVV10 relaxation of a molecule in VASP, with the learned potential PET-MAD choosing the steps (7 atoms): 392 s on 8 vCPUs (AMD EPYC).", "r²SCAN+rVV10 single point of a molecule in VASP, after a rough start in RPBE (7 atoms): 112 s on 8 vCPUs (AMD EPYC).", "r²SCAN+rVV10 search for saddles and their ends in VASP, with the learned potential PET-MAD choosing the steps, 2 runs (103 atoms): 58,243 to 86,511 s each on 32 vCPUs (AMD EPYC, Intel Xeon).", "search for the lowest product with the learned potential PET-MAD and D3(BJ) (103 atoms): 310 s on 16 vCPUs (Intel Xeon).", "first guesses at the step's saddles with the learned potential PET-MAD and D3(BJ) (103 atoms): 265 s on 16 vCPUs (Intel Xeon).", "relaxations with a learned potential, and not DFT (103 atoms): 54 s on one shared H100.", "checks of the proposed structures with the learned potential PET-MAD and D3(BJ) (103 atoms): 20 s on 8 vCPUs (Intel Xeon).", "rev-vdW-DF2 single point in VASP, after a rough start in RPBE, 3 runs (96 to 103 atoms): 830 to 1,158 s each on 16 vCPUs (AMD EPYC, Intel Xeon).", "RPBE single point in VASP, after a rough start in RPBE, 3 runs (96 to 103 atoms): 627 to 996 s each on 16 vCPUs (AMD EPYC, Intel Xeon).", "HSE06-D3(BJ) single point in VASP, after a rough start in RPBE, 5 runs (96 to 103 atoms): 3,978 to 9,648 s each on 32 vCPUs (AMD EPYC, Intel Xeon).", "rev-vdW-DF2 single point of a molecule in VASP, after a rough start in RPBE (7 atoms): 43 s on 8 vCPUs (AMD EPYC).", "RPBE single point of a molecule in VASP, after a rough start in RPBE (7 atoms): 21 s on 8 vCPUs (AMD EPYC).", "HSE06-D3(BJ) single point of a molecule in VASP, after a rough start in RPBE (7 atoms): 34 s on 8 vCPUs (Intel Xeon).", "rev-vdW-DF2 single point in VASP, after a rough start in RPBE, 2 runs (103 atoms): 885 to 1,661 s each on 32 vCPUs (AMD EPYC, Intel Xeon).", "RPBE single point in VASP, after a rough start in RPBE, 2 runs (103 atoms): 848 to 1,147 s each on 32 vCPUs (AMD EPYC, Intel Xeon).", "r²SCAN+rVV10 force constants by finite differences in VASP, 4 runs (96 to 103 atoms): 7,916 to 26,776 s each on 32 vCPUs (AMD EPYC, Intel Xeon).", "r²SCAN+rVV10 force constants by finite differences in VASP (7 atoms): 1,352 s on 8 vCPUs (Intel Xeon)."]}